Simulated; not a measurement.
{"formula": "MgHgSe2", "space_group": "P3m1", "property": "point defect", "of": {"defect": "F on Se's site", "site": ["Se", "1b", "1/3", "2/3", 0.106]}, "method": {"name": "HSE06 supercell at one k-point, with the atoms held where r²SCAN+rVV10 left them after a search in PBEsol, and corrected for its size", "program": "VASP 6.6.1, with our DFT code for the band gap and the permittivities, and pydefect 0.10.1 for the correction"}, "notes": ["Charges from +1 to −1 were calculated, in a supercell of 48 atoms whose images lie 11.0 Å apart. There, at one mean-value k-point, away from Γ, VASP relaxed 14 defect structures with PBEsol, and then, with r²SCAN+rVV10, the best at each charge that the defect held. A relaxation stops, often at its first step in the second functional, once it is predicted to gain under 4 meV more in the first or 8 meV in the second, and that gain is counted. One that runs out of steps may have up to 50 meV left. The size correction (after Kumagai and Oba) uses a static permittivity of 10.8 to 13.1 by axis. Of two sites it is on the one that is lowest at a charge of +1, by 0.18 eV in PBEsol. Its other charges were started only there, and on another site its levels may differ.", "Only the nearest neighbours are listed, so longer bonds may be left out.", "A shallow level's depth isn't the hybrid's own, since the model takes its mass and permittivity from the study in r²SCAN.", "The remaining notes are on the crystal's structure and ground state.", "Without spin–orbit coupling, a narrow gap in r²SCAN+rVV10 of a compound of Sb, Te, Hg or Tl can be too wide as well as too narrow."], "caution": "Some of these results are doubtful; see the notes after them.", "values": {"host_band_gap_eV": 1.15, "stable_charges": [1, 0], "transition_levels": [{"charges": "+1/0", "above_valence_band_eV": 1.15, "below_conduction_band_eV": 0.0, "kind": "shallow donor"}]}, "structure": {"cell": {"a": 4.279, "c": 6.94}, "sites": [["Mg", "1a", 0, 0, 0], ["Hg", "1b", "1/3", "2/3", 0.4892], ["Se", "1a", 0, 0, 0.6283], ["Se", "1b", "1/3", "2/3", 0.106]], "relaxed_in": "r²SCAN+rVV10", "starting_structure": "a calculated one from the Open Quantum Materials Database"}, "ground_state": {"method": "r²SCAN+rVV10", "program": "our DFT code", "energy_above_hull_meV_per_atom": 38, "magnetic_order": "none"}, "notes_on_the_results": {"notes": ["VASP then ran HSE06 on two of the defect's structures and on the perfect cell, with the atoms held. Those are the states that were stable in r²SCAN or might become so, and the hybrid hasn't tested any other charge. The valence-band top is the perfect cell's highest level, moved by r²SCAN's step from its k-point to the true top, and the gap of 1.1 eV is HSE06's by our DFT code. These values leave out spin–orbit coupling, which narrows the ground state's gap by 0.09 eV.", "As the Fermi level rises through the gap, the defect's charge goes from +1 to 0. (+1/0) is shallow: no deeper state of its electron was found, and a hydrogen-like model with a calculated band mass of 0.11 free-electron masses binds it by under 0.01 eV. No negative state was found to be stable in the gap (though the crossing (+1/−1) lies only 0.18 eV inside the conduction band).", "Counting from the valence-band top, the study from r²SCAN+rVV10's energies, in the same gap, has (+1/−1) at 1.05 eV.", "At a charge of +1, it has 2 Mg at 1.92 Å, where Se had 3 Mg at 2.58 Å and 1 Hg at 2.66 Å (of which 1 Mg is now 3.95 Å away and 1 Hg is now 3.90 Å away), and lies 0.9 Å off the site, and one Hg atom has moved 0.8 Å away from the defect's site.", "Another form of this crystal is 3 meV per atom lower, so this one may be unstable to a distortion that this supercell can't hold."], "on_the_method": {"known_error": "Twenty donors' levels were 0.13 eV from measured ones on average, but the eight deeper than 0.1 eV were 0.3 off and the worst 1.2."}}, "run_times": {"this_property": ["Our DFT code, r²SCAN single point, 2 runs (4 atoms): 5 s (108 k-points) and 10 s (450 k-points) on 4 vCPUs (AMD EPYC).", "Our DFT code, r²SCAN single point with band energies, 2 runs (4 atoms, 243 k-points): 5 s (bands at 4 k-points) and 13 s (bands at 173 k-points) on 4 vCPUs (AMD EPYC).", "Our DFT code, HSE06 single point (4 atoms, 196 k-points): 22 s on 16 vCPUs (AMD EPYC).", "Our DFT code, r²SCAN single point with band energies (4 atoms, 240 k-points, bands at 4 k-points): 7 s on 4 vCPUs (AMD EPYC).", "Our DFT code, r²SCAN DFPT Γ-point phonons, permittivity and Born charges with their ground state (4 atoms, 450 k-points, further k-points of its own for the field's response): 26 s on 16 vCPUs (AMD EPYC).", "pydefect, finite-size charge corrections, 14 runs: 2 to 3 s each on 4 vCPUs, summing to 29 s.", "Its runs, timed or not, include those on the perfect crystal, and the semilocal search for the defect's structures."]}}